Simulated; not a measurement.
{"formula": "Y2AuZn3Al4", "space_group": "P-4m2", "property": "orbital make-up of the electronic states", "method": {"name": "r²SCAN, with Löwdin's projections of the states", "program": "our DFT code", "known_error": "In our tests on 61 crystals, our DFT code and VASP agreed within 0.05 eV on a centre and 1 point on a share nine times in ten, but another choice of orbitals often changes a share by 10 to 60% of itself, and typically moves a centre by 0.1 eV, or by 0.3 for an early metal's d and 0.7 for a metal's p."}, "notes": ["Our DFT code projects the states on free atoms' orbitals, made orthogonal by Löwdin's method, and our own script averages over energy, so counts and shares are approximate.", "A shell's centre is the mean energy of the middle 80% of its filled states, over all its element's atoms, and its marks are the means around their 10% and 90% points. Its count includes its share of the bonds, so a formally empty shell has one too.", "In our tests against measurement (in arXiv:1505.05245 and arXiv:2007.11150), r²SCAN put the d states of Zn and Cd 1.6 to 3.2 eV too high.", "Energies are from the Fermi level, and states are counted down to −12 eV, or −17 for Y 4d, Zn 3d and Al 3p. A shell may have gaps between its marks, so its centre is a mean and needn't be a level. Weight in a distant band can pull a mark far out, and the centre too.", "Densities of states are of both spins, and are converged to about 5%, except beside narrow peaks and in dips. Those at the Fermi level are averaged over about 0.1 eV, so beside a steep edge they take in its tail.", "The rest of the states lies in shells that aren't named, such as most elements' outer s, or in no orbital, as between the atoms. Most metals' empty p shells aren't projected on, so their neighbours' counts and shares take in part of that weight.", "The d shell of Y is wide enough to take in part of the neighbours' states, so its weight in the filled states and at the Fermi level can be too high.", "These states are calculated without spin–orbit coupling, which would split Au 5d."], "structure": {"cell": {"a": 4.152, "c": 10.75}, "sites": [["Y", "2g", 0, 0.5, 0.2511], ["Au", "1a", 0, 0, 0], ["Zn", "1b", 0.5, 0.5, 0], ["Zn", "2g", 0, 0.5, 0.6396], ["Al", "1c", 0.5, 0.5, 0.5], ["Al", "1d", 0, 0, 0.5], ["Al", "2g", 0, 0.5, 0.8647]], "relaxed_in": "r²SCAN", "starting_structure": "a calculated one from the Alexandria database"}, "values": {"filled_shells": {"Y 4d": {"electrons_per_atom": 2.3, "centre_eV": -2.11, "lower_mark_eV": -6.3, "upper_mark_eV": -0.3}, "Au 5d": {"electrons_per_atom": 9.6, "centre_eV": -5.57, "lower_mark_eV": -6.7, "upper_mark_eV": -4.0}, "Zn 3d": {"electrons_per_atom": 9.9, "centre_eV": -7.8, "lower_mark_eV": -8.1, "upper_mark_eV": -7.4}, "Al 3p": {"electrons_per_atom": 2.7, "centre_eV": -3.17, "lower_mark_eV": -7.4, "upper_mark_eV": -0.7}}, "states_at_the_fermi_level_per_eV_per_atom": 0.31, "mean_states_per_eV_per_atom_in_ranges_from_the_fermi_level": {"−1.5 to 0 eV": 0.43, "−0.3 to 0 eV": 0.35, "0 to 0.3 eV": 0.29, "0 to 1.5 eV": 0.25}, "shares_at_the_fermi_level_percent": {"Y 4d": 44, "Al 3p": 35, "Au 5d": 3, "Zn 3d": 1, "the rest": 17}, "states_at_the_fermi_level_per_eV_per_atom_of_its_element": {"Y 4d": 0.67, "Au 5d": 0.085, "Zn 3d": 0.013, "Al 3p": 0.27}}, "ground_state": {"method": "r²SCAN", "program": "our DFT code", "energy_above_hull_meV_per_atom": 38, "magnetic_order": "none"}, "notes_on_the_results": {"notes": ["Within 1.5 eV of the Fermi level the density of states, per eV and atom and averaged over about 0.1 eV, is highest (0.51) at the upper end of that range. Within 1.5 eV of the Fermi level it is lowest (0.12) at +1.20 eV."]}, "run_times": {"this_property": ["Our DFT code, r²SCAN single point with density of states (10 atoms, 324 k-points, 1,536-point k-mesh for the density of states): 22 s on 16 vCPUs (AMD EPYC)."]}}